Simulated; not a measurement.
{"material": "amorphous SiO₂/largely crystalline HfO₂ with an oxide layer of 50% Gd and 50% Ti", "family": "dipole layers between amorphous silica and largely crystalline hafnia", "design": {"dopant": "Gd", "codopant": "Ti", "share": 50}, "added_cations_1e14_per_cm2": {"Gd": 3.63, "Ti": 3.63}, "method": "Learned potentials made this structure. NEP89 quenched the two films, and PET-MAD relaxed them, and then, with every mass set to 25 u, melted the middle of the stack at 5000 K, held it at 3200 K for 4.5 ps, cooled it to 1400 K in 9 ps and then to 100 K, and relaxed it. r²SCAN in VASP at 420 eV (PAW, Γ point, dipole correction) then relaxed it for up to 12 steps, towards 0.12 eV/Å. Atoms tagged 0 stayed where the potentials put them, and those tagged 2 moved as one body. A threshold shift is the vacuum step of a blank, which is the same stack with a layer of HfO₂, less this stack's. The learned potential is poor for open 4f shells, so it melted Y in place of Gd, and only the DFT relaxation tells the two apart. There Gd is trivalent, with its 4f electrons held in the core, so their levels are left out of the gap. Our DFT code has no PAW file of Eu, Gd or Yb with 4f in the core, so VASP calculated these cells. The undoped ones are our DFT code's.", "check_against_measurements": "This method missed its check: for six elements, differences between mean shifts were 0.32 V off, where 0.25 was allowed and predicting no change gives 0.44. That supports a large change's direction, and not its size. The other quantities are unchecked. Measured with Gd alone, in other stacks: about −0.35 V from a cap of unknown dose, though +0.11 V without the gate's silicon overlayer (Caraveo-Frescas et al., Applied Physics Letters, 2012). Measured with Ti alone, in other stacks: about +0.25 V for 1 nm of its oxide (Maeng et al., Applied Physics Letters 96, 082905, 2010).", "limits": "There is no silicon channel, gate metal or fixed charge, and the layer was put at the interface by hand. The potentials have no explicit long-range electrostatics. PET-MAD's energies favour large dipoles more than r²SCAN's do, so it probably exaggerates differences between layers. The slab's free faces can set its gap. The melt's height is fixed by an assumed volume for each oxide, which the added thickness mostly repeats.", "note": "This is one small glass. Its step scatters from glass to glass by 0.6 to 1.2 V, depending on the layer, so only the mean of many is a prediction. A state's shares are of its weight inside VASP's PAW spheres, and another division would give other shares.", "zero_of_the_shifts": "The blank only adds HfO₂ to HfO₂, which should shift nothing, yet its vacuum step lies 0.26 ± 0.05 V from that of the stack with no layer, for an unknown cause. So the zero of these shifts is unsure by about that much, and those from the blank were mostly more negative than the measured ones.", "threshold_shift_of_all_cells_V": {"mean": -0.309, "standard_error": 0.072, "cells": 126, "mean_from_the_stack_with_no_layer": -0.04}, "r2SCAN": {"vacuum_step_hafnia_less_silica_eV": -1.899, "slab_gap_eV": 2.647, "highest_filled_state_shares": {"Si": 0.01, "O": 0.94, "Hf": 0.0, "Gd": 0.02, "Ti": 0.03}, "lowest_empty_state_shares": {"Si": 0.01, "O": 0.1, "Hf": 0.02, "Gd": 0.01, "Ti": 0.86}, "threshold_shift_V": 0.373, "largest_force_left_eV_per_angstrom": 0.195, "dopants": {"Gd": {"effective_coordination_number": 5.34, "oxygen_bond_angstrom": 2.284, "share_of_its_oxygens_on_Si": 0.4, "share_of_its_oxygens_on_Hf": 0.55}, "Ti": {"effective_coordination_number": 4.71, "oxygen_bond_angstrom": 1.9, "share_of_its_oxygens_on_Si": 0.44, "share_of_its_oxygens_on_Hf": 0.44}}, "Si_O_Si_bridges": 41, "oxygens_on_one_Si": 14, "O_O_bonds": 0}, "structure_from_the_learned_potentials": {"cell_angstrom": [10.5, 10.5, 29.0], "elements": "Si Si O O Si O Si O Si Si O O O O O O Si O O Si O O Si O O O O O Si O O O O Si O O Si Si O O Si O Si Si O O Si Si O O O O O O Si O O O O O O O Si O O Si O Si Si O O Si O O O Hf Hf O Hf Hf O Hf Hf O O O O O O Hf O O O O O O O O O Hf Hf O O O Hf Hf O O O Hf O O O O Hf O Hf O O Hf Hf O Hf Hf Hf Hf O O O O O Hf O Hf O O O O O Hf O O O Hf O O O Gd O O O O O O O Ti O Ti Gd Ti Gd O Ti O O Gd", "tags": "1010111100011110001000011011000000011001111000111010100111000110000100011122122211121221221112212221211211121222212111221211212111222211212111221111111111111111111111", "positions_angstrom": [[1.679, 4.598, 13.068], [3.743, 7.962, 6.111], [0.109, 1.002, 18.002], [6.683, 7.696, 8.006], [9.987, 4.982, 10.789], [1.271, 7.933, 9.395], [8.007, 9.649, 10.904], [2.734, 5.652, 9.192], [7.82, 4.75, 7.164], [2.595, 2.684, 7.44], [5.491, 1.182, 6.277], [3.702, 1.981, 12.147], [3.097, 4.432, 12.352], [2.953, 9.916, 12.573], [6.943, 9.791, 9.68], [7.615, 5.301, 8.682], [2.109, 6.927, 8.42], [10.08, 1.79, 8.277], [6.342, 6.755, 10.445], [6.416, 6.373, 8.89], [4.412, 10.348, 8.239], [3.906, 3.559, 7.76], [4.159, 0.345, 6.703], [8.39, 0.592, 11.552], [7.288, 8.707, 12.038], [9.396, 4.462, 7.0], [5.233, 10.327, 13.259], [4.79, 0.208, 10.701], [6.806, 7.455, 6.394], [1.114, 6.364, 7.288], [6.284, 1.548, 8.774], [2.072, 2.208, 8.876], [2.573, 7.153, 5.259], [4.028, 4.717, 8.88], [5.128, 5.672, 8.228], [0.219, 4.006, 9.678], [10.132, 7.885, 9.487], [6.64, 1.864, 7.208], [7.368, 5.939, 6.138], [0.565, 5.164, 12.046], [9.64, 1.493, 12.088], [9.257, 2.68, 13.116], [0.919, 10.336, 17.176], [9.496, 8.738, 6.466], [3.752, 9.564, 5.811], [1.523, 3.654, 6.767], [4.164, 0.454, 12.145], [0.522, 2.44, 9.43], [4.434, 3.933, 10.236], [0.493, 5.216, 5.071], [5.701, 3.581, 12.515], [6.892, 3.44, 6.931], [2.003, 5.694, 14.254], [9.544, 8.254, 8.027], [1.056, 6.641, 5.696], [9.806, 6.431, 10.06], [9.452, 8.983, 10.493], [0.173, 1.721, 10.845], [3.296, 7.754, 7.675], [2.926, 1.389, 6.55], [8.011, 1.134, 6.811], [0.757, 0.264, 15.592], [4.297, 3.494, 11.809], [10.473, 7.84, 5.514], [5.292, 7.533, 5.778], [9.605, 1.288, 6.783], [10.063, 10.273, 6.401], [5.607, 0.184, 9.33], [0.107, 3.94, 6.063], [7.954, 8.522, 5.924], [10.096, 2.412, 5.674], [6.437, 7.268, 11.985], [5.112, 0.289, 18.45], [5.786, 9.354, 20.336], [1.931, 4.052, 22.112], [8.65, 0.551, 23.494], [7.408, 3.847, 19.78], [4.649, 7.557, 21.919], [3.404, 0.554, 23.504], [6.065, 2.303, 22.393], [2.9, 6.991, 17.022], [9.916, 0.757, 19.884], [7.111, 1.977, 15.981], [9.901, 4.056, 21.908], [3.299, 2.058, 19.636], [9.9, 0.554, 21.912], [4.7, 2.307, 23.87], [3.506, 8.662, 19.245], [4.65, 0.557, 21.916], [0.817, 5.804, 22.394], [0.544, 4.216, 18.577], [0.808, 2.156, 20.254], [8.386, 2.073, 20.117], [9.899, 7.555, 21.909], [1.93, 7.556, 22.114], [0.609, 9.53, 20.269], [9.948, 2.306, 23.868], [7.508, 9.304, 23.918], [7.507, 5.799, 23.923], [9.319, 7.634, 16.343], [6.065, 9.304, 22.396], [5.841, 4.002, 18.418], [4.85, 7.599, 12.341], [2.257, 2.304, 23.929], [9.893, 8.023, 19.633], [6.913, 0.566, 19.443], [3.604, 5.837, 19.769], [2.258, 9.304, 23.928], [0.218, 8.888, 17.542], [3.402, 7.554, 23.505], [7.179, 0.553, 22.102], [4.65, 4.061, 21.918], [1.93, 0.554, 22.115], [8.487, 9.77, 19.655], [0.817, 2.303, 22.397], [5.93, 2.383, 20.303], [4.996, 7.377, 19.734], [6.267, 5.652, 20.315], [9.949, 9.3, 23.868], [8.654, 7.55, 23.495], [1.635, 2.538, 18.371], [7.506, 2.301, 23.917], [3.825, 0.049, 19.832], [1.962, 5.813, 18.456], [0.816, 9.303, 22.397], [9.905, 4.346, 16.864], [7.18, 4.054, 22.103], [8.344, 4.388, 18.147], [9.054, 2.857, 15.657], [8.005, 8.821, 15.553], [7.176, 7.552, 22.11], [3.402, 4.053, 23.504], [9.948, 5.801, 23.865], [8.653, 4.051, 23.493], [8.64, 5.771, 15.873], [0.739, 6.569, 19.855], [4.699, 5.804, 23.88], [5.796, 0.256, 15.957], [2.256, 5.804, 23.924], [4.328, 3.852, 19.686], [7.532, 1.365, 17.789], [0.889, 2.923, 16.383], [4.701, 9.306, 23.874], [6.062, 5.801, 22.401], [5.599, 7.354, 17.855], [6.48, 3.797, 15.551], [5.362, 8.376, 14.989], [7.55, 4.256, 13.197], [1.195, 3.236, 13.828], [2.792, 8.514, 14.883], [8.601, 4.472, 11.329], [7.719, 0.857, 14.446], [0.038, 0.71, 13.211], [7.043, 6.327, 13.09], [2.45, 0.107, 17.704], [1.795, 6.923, 15.508], [0.267, 7.836, 14.859], [4.258, 8.68, 13.615], [6.686, 5.481, 16.931], [0.045, 2.139, 14.707], [1.111, 9.525, 13.788], [8.725, 7.263, 18.234], [6.737, 9.875, 14.706], [3.017, 4.046, 18.114], [0.584, 6.068, 16.767], [4.295, 8.999, 16.951]]}, "structure_after_r2SCAN": {"cell_angstrom": [10.5, 10.5, 29.0], "elements": "Si Si O O Si O Si O Si Si O O O O O O Si O O Si O O Si O O O O O Si O O O O Si O O Si Si O O Si O Si Si O O Si Si O O O O O O Si O O O O O O O Si O O Si O Si Si O O Si O O O Hf Hf O Hf Hf O Hf Hf O O O O O O Hf O O O O O O O O O Hf Hf O O O Hf Hf O O O Hf O O O O Hf O Hf O O Hf Hf O Hf Hf Hf Hf O O O O O Hf O Hf O O O O O Hf O O O Hf O O O Gd O O O O O O O Ti O Ti Gd Ti Gd O Ti O O Gd", "tags": "1010111100011110001000011011000000011001111000111010100111000110000100011122122211121221221112212221211211121222212111221211212111222211212111221111111111111111111111", "positions_angstrom": [[1.665, 4.578, 13.038], [3.743, 7.962, 6.111], [-0.126, 1.099, 17.856], [6.683, 7.696, 8.006], [9.965, 4.998, 10.774], [1.277, 7.942, 9.399], [7.991, 9.681, 10.834], [2.729, 5.646, 9.189], [7.82, 4.75, 7.164], [2.595, 2.684, 7.44], [5.491, 1.182, 6.277], [3.677, 2.014, 12.083], [3.105, 4.465, 12.358], [2.876, 9.942, 12.428], [6.956, 9.768, 9.59], [7.615, 5.301, 8.682], [2.109, 6.927, 8.42], [10.08, 1.79, 8.277], [6.353, 6.776, 10.433], [6.416, 6.373, 8.89], [4.412, 10.348, 8.239], [3.906, 3.559, 7.76], [4.159, 0.345, 6.703], [8.322, 0.664, 11.417], [7.248, 8.78, 11.986], [9.396, 4.462, 7.0], [5.112, 10.37, 13.226], [4.842, 0.208, 10.687], [6.806, 7.455, 6.394], [1.114, 6.364, 7.288], [6.284, 1.548, 8.774], [2.072, 2.208, 8.876], [2.573, 7.153, 5.259], [4.028, 4.717, 8.88], [5.128, 5.672, 8.228], [0.188, 4.009, 9.668], [10.136, 7.904, 9.482], [6.64, 1.864, 7.208], [7.368, 5.939, 6.138], [0.562, 5.17, 12.017], [9.563, 1.537, 12.003], [9.228, 2.75, 13.018], [0.721, 10.436, 17.063], [9.496, 8.738, 6.466], [3.752, 9.564, 5.811], [1.523, 3.654, 6.767], [4.097, 0.482, 12.062], [0.523, 2.45, 9.418], [4.436, 3.944, 10.233], [0.493, 5.216, 5.071], [5.7, 3.598, 12.511], [6.892, 3.44, 6.931], [1.922, 5.661, 14.25], [9.544, 8.254, 8.027], [1.056, 6.641, 5.696], [9.811, 6.457, 10.063], [9.456, 9.013, 10.488], [0.171, 1.723, 10.827], [3.296, 7.754, 7.675], [2.926, 1.389, 6.55], [8.011, 1.134, 6.811], [0.653, 0.314, 15.465], [4.298, 3.523, 11.8], [10.473, 7.84, 5.514], [5.292, 7.533, 5.778], [9.605, 1.288, 6.783], [10.063, 10.273, 6.401], [5.619, 0.174, 9.302], [0.107, 3.94, 6.063], [7.954, 8.522, 5.924], [10.096, 2.412, 5.674], [6.41, 7.334, 11.95], [4.854, 0.478, 18.319], [5.526, 9.511, 20.177], [1.636, 4.221, 21.937], [8.356, 0.72, 23.319], [7.138, 3.998, 19.634], [4.355, 7.726, 21.744], [3.109, 0.722, 23.329], [5.77, 2.472, 22.219], [2.67, 7.113, 16.96], [9.628, 0.911, 19.719], [6.911, 2.106, 15.863], [9.607, 4.224, 21.733], [3.025, 2.217, 19.507], [9.606, 0.723, 21.737], [4.405, 2.476, 23.695], [3.246, 8.822, 19.131], [4.355, 0.726, 21.741], [0.523, 5.972, 22.219], [0.287, 4.341, 18.451], [0.512, 2.302, 20.101], [8.099, 2.222, 19.98], [9.604, 7.724, 21.734], [1.636, 7.724, 21.939], [0.322, 9.697, 20.116], [9.654, 2.475, 23.693], [7.214, 9.473, 23.743], [7.213, 5.968, 23.748], [9.172, 7.716, 16.185], [5.77, 9.472, 22.221], [5.588, 4.177, 18.285], [4.808, 7.637, 12.251], [1.963, 2.473, 23.754], [9.635, 8.186, 19.448], [6.645, 0.716, 19.302], [3.346, 5.984, 19.618], [1.964, 9.473, 23.754], [0.014, 8.985, 17.42], [3.108, 7.723, 23.331], [6.885, 0.722, 21.927], [4.355, 4.23, 21.743], [1.635, 0.723, 21.941], [8.225, 9.915, 19.479], [0.523, 2.472, 22.222], [5.653, 2.549, 20.144], [4.715, 7.536, 19.598], [5.993, 5.825, 20.164], [9.655, 9.469, 23.693], [8.359, 7.719, 23.32], [1.377, 2.672, 18.254], [7.212, 2.47, 23.742], [3.54, 0.218, 19.669], [1.689, 5.936, 18.348], [0.522, 9.472, 22.222], [9.654, 4.458, 16.742], [6.886, 4.222, 21.929], [8.108, 4.531, 18.022], [8.831, 2.991, 15.505], [7.9, 8.94, 15.42], [6.882, 7.72, 21.935], [3.108, 4.222, 23.33], [9.654, 5.97, 23.69], [8.358, 4.22, 23.318], [8.463, 5.86, 15.705], [0.459, 6.715, 19.719], [4.405, 5.973, 23.705], [5.645, 0.366, 15.87], [1.962, 5.973, 23.75], [4.067, 4.009, 19.527], [7.324, 1.513, 17.675], [0.651, 3.025, 16.284], [4.407, 9.475, 23.7], [5.768, 5.97, 22.226], [5.361, 7.554, 17.747], [6.256, 3.907, 15.485], [5.262, 8.424, 14.915], [7.535, 4.339, 13.249], [1.186, 3.184, 13.739], [2.663, 8.548, 14.747], [8.567, 4.532, 11.321], [7.521, 1.009, 14.308], [-0.159, 0.72, 13.179], [7.006, 6.421, 13.082], [2.231, 0.238, 17.64], [1.646, 6.978, 15.413], [0.13, 7.875, 14.728], [4.158, 8.693, 13.528], [6.46, 5.673, 16.793], [-0.088, 2.203, 14.616], [0.968, 9.518, 13.57], [8.508, 7.376, 18.049], [6.6, 9.989, 14.605], [2.74, 4.186, 17.992], [0.372, 6.157, 16.654], [4.111, 9.179, 16.821]]}, "run_times": ["melt and quench of 2 cells with the learned potential PET-MAD, 64 runs (166 atoms): 3,699 to 5,642 s each on 4 vCPUs (AMD EPYC).", "r²SCAN relaxation in VASP, 128 runs (166 atoms): 1,316 to 18,866 s each on 16 vCPUs (AMD EPYC, Intel Xeon).", "HSE06 single point in VASP, 4 runs (166 atoms): 1,279 to 2,992 s each on 16 vCPUs (AMD EPYC, Intel Xeon)."]}